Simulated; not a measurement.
{"material": "amorphous SiO₂/largely crystalline HfO₂ with an oxide layer of 75% La and 25% Al", "family": "dipole layers between amorphous silica and largely crystalline hafnia", "design": {"dopant": "La", "codopant": "Al", "share": 25}, "added_cations_1e14_per_cm2": {"Al": 1.81, "La": 5.44}, "method": "Learned potentials made this structure. NEP89 quenched the two films, and PET-MAD relaxed them, and then, with every mass set to 25 u, melted the middle of the stack at 5000 K, held it at 3200 K for 4.5 ps, cooled it to 1400 K in 9 ps and then to 100 K, and relaxed it. r²SCAN at 500 eV (PAW, Γ point, dipole correction) then relaxed it for up to 12 steps, towards 0.12 eV/Å. Atoms tagged 0 stayed where the potentials put them, and those tagged 2 moved as one body. The undoped stacks' and crystalline oxides' values were calculated beforehand in the DFT code, with the same PAW files. A threshold shift is the vacuum step of a blank, which is the same stack with a layer of HfO₂, less this stack's.", "check_against_measurements": "This method missed its check: for six elements, differences between mean shifts were 0.32 V off, where 0.25 was allowed and predicting no change gives 0.44. That supports a large change's direction, and not its size. The other quantities are unchecked. Measured with Al alone, in other stacks: +40 mV for each 10¹⁴/cm² (Suarez-Segovia et al., IEEE Electron Device Letters), and +0.12 V for 0.56 nm of its oxide (Zheng et al., IEEE Transactions on Electron Devices, 2022).", "limits": "There is no silicon channel, gate metal or fixed charge, and the layer was put at the interface by hand. The potentials have no explicit long-range electrostatics. PET-MAD's energies favour large dipoles more than r²SCAN's do, so it probably exaggerates differences between layers. The slab's free faces can set its gap. The melt's height is fixed by an assumed volume for each oxide, which the added thickness mostly repeats.", "note": "This is one small glass. Its step scatters from glass to glass by 0.6 to 1.2 V, depending on the layer, so only the mean of many is a prediction. A state's shares are as the DFT code divides it among the atoms, and another division would give other shares.", "zero_of_the_shifts": "The blank only adds HfO₂ to HfO₂, which should shift nothing, yet its vacuum step lies 0.26 ± 0.05 V from that of the stack with no layer, for an unknown cause. So the zero of these shifts is unsure by about that much, and those from the blank were mostly more negative than the measured ones.", "threshold_shift_of_all_cells_V": {"mean": -0.486, "standard_error": 0.073, "cells": 128, "mean_from_the_stack_with_no_layer": -0.221}, "r2SCAN": {"vacuum_step_hafnia_less_silica_eV": -1.108, "slab_gap_eV": 4.499, "highest_filled_state_shares": {"Si": 0.0, "O": 0.95, "Hf": 0.04, "La": 0.0, "Al": 0.0}, "lowest_empty_state_shares": {"Si": 0.0, "O": 0.39, "Hf": 0.6, "La": 0.01, "Al": 0.0}, "threshold_shift_V": -0.435, "largest_force_left_eV_per_angstrom": 0.332, "dopants": {"Al": {"effective_coordination_number": 3.95, "oxygen_bond_angstrom": 1.765, "share_of_its_oxygens_on_Si": 0.5, "share_of_its_oxygens_on_Hf": 0.12}, "La": {"effective_coordination_number": 5.29, "oxygen_bond_angstrom": 2.43, "share_of_its_oxygens_on_Si": 0.4, "share_of_its_oxygens_on_Hf": 0.52}}, "Si_O_Si_bridges": 42, "oxygens_on_one_Si": 12, "O_O_bonds": 0}, "structure_from_the_learned_potentials": {"cell_angstrom": [10.5, 10.5, 29.0], "elements": "Si O Si Si Si O O O O Si O O Si O O O O O Si O O Si O O Si Si O Si O Si O O O O Si O O Si O Si O O O Si Si O Si Si Si O Si O O O Si O O O O O O O O Si O O O O O Si O O Hf O Hf O O O O O O Hf O O O Hf Hf O Hf O O Hf Hf Hf O O Hf O Hf O O Hf Hf Hf O Hf O O O Hf O O Hf Hf Hf O O O O O O Hf O O Hf O O O O O O O O O O Hf O O Hf Hf O O O O O La La Al O O O O O La La O O La O O O Al O La", "tags": "00001001110001000001110011011001110110111000011011000011100110111100100022121212221221212222211121112112212222112212212112211122222111111211111111111111111111111111", "positions_angstrom": [[8.664, 9.329, 6.181], [10.185, 8.838, 6.12], [7.684, 6.596, 6.034], [7.259, 2.282, 8.46], [8.742, 8.766, 11.016], [2.057, 10.131, 6.102], [5.978, 1.662, 7.666], [1.47, 8.519, 10.859], [2.875, 6.601, 12.1], [2.874, 2.43, 8.967], [9.453, 3.037, 5.187], [3.985, 9.291, 7.577], [4.941, 5.082, 6.207], [10.448, 2.587, 10.912], [10.035, 4.465, 7.436], [1.264, 8.725, 8.166], [8.048, 9.364, 7.701], [1.68, 3.224, 8.233], [7.469, 8.053, 8.5], [3.683, 9.16, 12.015], [3.546, 7.576, 9.726], [10.175, 10.181, 15.722], [6.226, 5.941, 5.691], [8.746, 0.332, 5.57], [5.352, 4.383, 9.1], [2.892, 7.877, 11.212], [8.416, 2.32, 7.344], [7.308, 1.007, 11.415], [4.28, 3.175, 9.1], [5.539, 1.998, 6.12], [4.389, 0.881, 5.85], [5.535, 5.77, 13.366], [9.763, 9.014, 9.805], [7.43, 1.488, 9.865], [3.386, 0.126, 6.891], [2.526, 2.298, 10.562], [0.63, 4.952, 9.894], [2.026, 5.938, 6.054], [8.228, 10.196, 11.56], [5.271, 9.483, 11.623], [6.873, 3.8, 8.909], [6.88, 1.986, 5.197], [7.811, 8.13, 5.433], [4.512, 8.522, 8.878], [0.859, 4.606, 8.35], [7.734, 2.163, 12.46], [1.156, 1.497, 11.056], [1.22, 8.806, 6.544], [0.04, 4.2, 11.228], [5.319, 5.047, 10.552], [9.922, 4.499, 5.807], [8.8, 5.603, 5.412], [1.813, 5.718, 7.655], [5.887, 7.891, 8.36], [9.362, 7.64, 13.875], [1.11, 4.383, 12.43], [6.099, 8.471, 12.547], [4.932, 5.23, 7.811], [3.539, 5.602, 5.589], [0.994, 0.388, 9.866], [1.438, 0.966, 12.514], [0.9, 5.006, 5.291], [5.159, 9.542, 10.009], [0.812, 9.301, 9.615], [7.658, 7.933, 10.126], [9.334, 7.983, 12.284], [4.967, 3.49, 5.896], [1.839, 7.519, 5.801], [7.889, 7.063, 14.277], [8.409, 1.913, 5.773], [7.998, 6.759, 7.648], [3.024, 1.074, 8.135], [6.093, 5.172, 22.287], [7.205, 3.422, 21.997], [4.143, 8.155, 16.899], [9.926, 10.42, 21.799], [0.216, 4.1, 15.257], [7.535, 1.673, 23.811], [7.72, 4.003, 15.161], [4.726, 1.67, 23.763], [9.925, 3.415, 21.795], [3.429, 10.419, 23.386], [7.994, 3.705, 19.116], [1.957, 10.419, 21.994], [7.206, 10.424, 21.997], [1.801, 5.369, 18.129], [0.841, 1.669, 22.276], [5.798, 5.268, 20.154], [0.843, 8.669, 22.279], [2.284, 8.67, 23.808], [2.284, 1.672, 23.802], [8.681, 3.419, 23.384], [0.843, 5.168, 22.277], [6.096, 3.427, 19.396], [0.299, 6.687, 17.817], [3.7, 8.64, 18.944], [6.094, 8.674, 22.285], [6.421, 1.154, 15.882], [7.192, 8.043, 18.578], [8.32, 6.443, 18.622], [4.677, 10.422, 21.803], [4.476, 6.861, 19.772], [9.997, 7.067, 19.616], [8.68, 10.422, 23.386], [7.537, 5.17, 23.813], [10.108, 10.339, 19.523], [9.978, 1.67, 23.755], [4.727, 5.171, 23.761], [1.955, 6.919, 21.995], [6.09, 1.673, 22.286], [1.111, 0.243, 15.287], [0.31, 5.159, 20.104], [3.429, 6.918, 23.387], [3.427, 3.419, 23.386], [4.694, 10.36, 19.663], [9.924, 6.918, 21.795], [4.727, 8.669, 23.758], [5.524, 6.983, 17.987], [2.284, 5.169, 23.807], [0.137, 3.854, 17.922], [3.875, 9.952, 16.064], [8.683, 6.92, 23.387], [7.537, 8.676, 23.812], [8.657, 1.126, 18.83], [4.577, 1.271, 16.886], [3.528, 0.995, 18.547], [4.676, 6.92, 21.802], [9.979, 5.168, 23.752], [4.676, 3.42, 21.803], [1.956, 3.421, 21.99], [9.979, 8.665, 23.755], [5.862, 1.599, 20.185], [0.719, 8.676, 20.111], [5.931, 8.584, 20.19], [5.932, 10.318, 18.066], [7.823, 0.323, 17.193], [8.729, 8.825, 19.653], [7.205, 6.923, 22.002], [9.828, 3.308, 19.649], [7.09, 2.36, 14.427], [9.0, 0.851, 15.547], [2.977, 5.669, 19.641], [0.479, 1.64, 20.08], [7.785, 8.886, 16.921], [2.761, 3.963, 17.152], [4.482, 4.859, 15.748], [3.605, 4.487, 12.264], [6.135, 7.326, 13.905], [9.172, 4.878, 11.615], [5.477, 3.151, 13.719], [2.932, 6.621, 16.888], [5.418, 3.118, 17.579], [3.444, 1.994, 15.418], [9.134, 5.407, 16.384], [1.26, 2.445, 16.389], [10.191, 10.076, 17.381], [5.794, 0.518, 11.936], [7.08, 4.707, 12.123], [9.793, 8.91, 14.794], [10.43, 6.481, 14.245], [5.178, 7.48, 15.349], [1.015, 5.089, 14.058], [2.745, 4.933, 14.36], [2.972, 0.202, 13.986]]}, "structure_after_r2SCAN": {"cell_angstrom": [10.5, 10.5, 29.0], "elements": "Si O Si Si Si O O O O Si O O Si O O O O O Si O O Si O O Si Si O Si O Si O O O O Si O O Si O Si O O O Si Si O Si Si Si O Si O O O Si O O O O O O O O Si O O O O O Si O O Hf O Hf O O O O O O Hf O O O Hf Hf O Hf O O Hf Hf Hf O O Hf O Hf O O Hf Hf Hf O Hf O O O Hf O O Hf Hf Hf O O O O O O Hf O O Hf O O O O O O O O O O Hf O O Hf Hf O O O O O La La Al O O O O O La La O O La O O O Al O La", "tags": "00001001110001000001110011011001110110111000011011000011100110111100100022121212221221212222211121112112212222112212212112211122222111111211111111111111111111111111", "positions_angstrom": [[8.664, 9.329, 6.181], [10.185, 8.838, 6.12], [7.684, 6.596, 6.034], [7.259, 2.282, 8.46], [8.747, 8.622, 11.019], [2.057, 10.131, 6.102], [5.978, 1.662, 7.666], [1.642, 9.088, 10.822], [2.5, 6.796, 12.038], [2.808, 2.39, 9.006], [9.453, 3.037, 5.187], [3.985, 9.291, 7.577], [4.941, 5.082, 6.207], [10.1, 2.748, 10.395], [10.035, 4.465, 7.436], [1.264, 8.725, 8.166], [8.048, 9.364, 7.701], [1.68, 3.224, 8.233], [7.469, 8.053, 8.5], [3.71, 9.217, 12.107], [3.505, 7.625, 9.752], [9.457, 10.055, 15.474], [6.226, 5.941, 5.691], [8.746, 0.332, 5.57], [5.29, 4.395, 9.145], [2.832, 8.064, 11.195], [8.416, 2.32, 7.344], [7.471, 0.919, 11.315], [4.155, 3.217, 9.294], [5.539, 1.998, 6.12], [4.389, 0.881, 5.85], [5.029, 5.629, 13.354], [9.871, 8.554, 9.877], [7.471, 1.347, 9.761], [3.386, 0.126, 6.891], [2.214, 2.086, 10.502], [0.648, 5.059, 9.868], [2.026, 5.938, 6.054], [8.459, 10.152, 11.462], [5.29, 9.429, 11.648], [6.788, 3.746, 8.975], [6.88, 1.986, 5.197], [7.811, 8.13, 5.433], [4.512, 8.522, 8.878], [0.859, 4.606, 8.35], [7.741, 2.157, 12.302], [0.637, 1.536, 10.699], [1.22, 8.806, 6.544], [-0.296, 4.285, 10.985], [5.252, 5.142, 10.553], [9.922, 4.499, 5.807], [8.8, 5.603, 5.412], [1.813, 5.718, 7.655], [5.887, 7.891, 8.36], [8.929, 7.335, 13.865], [0.628, 4.236, 12.306], [6.019, 8.279, 12.489], [4.932, 5.23, 7.811], [3.539, 5.602, 5.589], [0.43, 0.449, 9.485], [0.561, 0.951, 12.166], [0.9, 5.006, 5.291], [5.12, 9.55, 10.037], [0.7, 9.352, 9.531], [7.562, 8.001, 10.118], [9.102, 7.764, 12.318], [4.967, 3.49, 5.896], [1.839, 7.519, 5.801], [7.432, 6.713, 14.164], [8.409, 1.913, 5.773], [7.998, 6.759, 7.648], [3.024, 1.074, 8.135], [5.091, 5.047, 21.971], [6.203, 3.297, 21.681], [3.288, 8.074, 16.531], [8.924, 10.295, 21.483], [-0.243, 3.718, 15.158], [6.533, 1.548, 23.495], [7.074, 3.676, 14.738], [3.724, 1.545, 23.447], [8.923, 3.29, 21.479], [2.427, 10.294, 23.07], [7.116, 3.631, 18.798], [0.955, 10.294, 21.678], [6.204, 10.299, 21.681], [0.982, 5.311, 17.764], [-0.161, 1.544, 21.96], [4.806, 5.125, 19.816], [-0.159, 8.544, 21.962], [1.282, 8.545, 23.492], [1.282, 1.547, 23.486], [7.679, 3.294, 23.068], [-0.159, 5.043, 21.961], [5.233, 3.301, 19.088], [-0.601, 6.527, 17.501], [2.814, 8.57, 18.531], [5.092, 8.549, 21.969], [5.678, 0.988, 15.51], [6.294, 7.934, 18.203], [7.404, 6.33, 18.264], [3.675, 10.297, 21.487], [3.572, 6.785, 19.45], [9.06, 6.918, 19.279], [7.678, 10.297, 23.07], [6.535, 5.046, 23.497], [9.17, 10.22, 19.265], [8.976, 1.545, 23.439], [3.725, 5.046, 23.445], [0.953, 6.794, 21.679], [5.088, 1.548, 21.97], [0.34, 0.213, 15.008], [-0.681, 5.038, 19.832], [2.427, 6.794, 23.071], [2.425, 3.294, 23.07], [3.807, 10.26, 19.301], [8.922, 6.793, 21.479], [3.725, 8.544, 23.442], [4.61, 6.837, 17.673], [1.282, 5.044, 23.491], [-0.658, 3.7, 17.698], [3.096, 9.846, 15.64], [7.681, 6.795, 23.07], [6.535, 8.551, 23.496], [7.778, 1.063, 18.507], [3.877, 1.1, 16.478], [2.688, 0.894, 18.094], [3.674, 6.795, 21.486], [8.977, 5.043, 23.436], [3.674, 3.295, 21.487], [0.954, 3.296, 21.674], [8.977, 8.54, 23.438], [4.926, 1.481, 19.862], [-0.241, 8.548, 19.798], [4.982, 8.467, 19.86], [5.121, 10.175, 17.749], [7.036, 0.19, 16.84], [7.779, 8.719, 19.316], [6.203, 6.798, 21.686], [8.918, 3.171, 19.366], [6.454, 2.015, 13.956], [8.176, 0.547, 15.139], [1.961, 5.75, 19.343], [-0.408, 1.509, 19.781], [6.992, 8.77, 16.589], [2.089, 3.864, 17.041], [3.847, 4.799, 15.663], [3.261, 4.625, 12.038], [5.674, 7.186, 13.844], [8.812, 4.998, 11.17], [4.996, 2.892, 13.066], [2.086, 6.521, 16.495], [4.697, 2.956, 17.244], [2.715, 1.925, 15.126], [8.456, 4.972, 16.114], [0.688, 2.086, 16.586], [9.434, 10.09, 17.137], [6.026, 0.366, 11.996], [6.889, 4.684, 12.258], [9.277, 8.591, 14.81], [9.912, 6.112, 14.239], [4.597, 7.453, 15.171], [0.534, 4.742, 13.987], [2.28, 4.796, 14.153], [2.15, 0.26, 13.573]]}, "run_times": ["melt and quench of 2 cells with the learned potential PET-MAD, 64 runs (164 atoms): 2,437 to 4,564 s each on 4 vCPUs (AMD EPYC, Intel Xeon).", "r²SCAN relaxation, 128 runs (164 atoms): 139 to 1,220 s each on 16 vCPUs (AMD EPYC, Intel Xeon).", "HSE06 single point, 4 runs (164 atoms): 522 to 1,167 s each on 16 vCPUs (AMD EPYC, Intel Xeon)."]}